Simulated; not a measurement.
{"formula": "Ca2Al2Hf2O9", "space_group": "Pbcn", "property": "point defect", "of": {"defect": "Hf on Ca's site"}, "method": {"name": "r²SCAN supercell at one k-point, searched from several starting structures in PBEsol, relaxed in VASP, given its energies by single points in our DFT code, corrected for its size, and set against HSE06's band edges", "program": "VASP 6.6.1 for the supercells' structures, with our DFT code for their energies, our DFT code for the band edges and the permittivity, and pydefect 0.10.1 for the correction", "known_error": "This sort of defect wasn't checked systematically, but donors' levels deeper than 0.1 eV were 0.4 eV from measured ones on average, and anion vacancies' 0.6 eV; formation energies were 0.5 eV off for Schottky and Frenkel pairs, nearly all in halides, and a like calculation of neutral oxygen vacancies was 0.8 eV off. All those tests but the oxygen vacancies' had VASP's energies for the supercells, and not our DFT code's. The cells weren't relaxed again in our DFT code, which would usually change the energies only slightly. A capture's relaxation and emission peak are more sensitive to that."}, "notes": ["Charges from +2 to −2 were calculated, in a supercell of 120 atoms whose images lie 10.6 Å apart. There, at one mean-value k-point, away from Γ, VASP relaxed 20 defect structures with PBEsol, and then, with r²SCAN, the best at each charge that the defect held. A relaxation stops, often at its first step in the second functional, once it is predicted to gain under 4 meV more in the first or 8 meV in the second, and that gain is counted. One that runs out of steps may have up to 50 meV left. The size correction (after Kumagai and Oba) uses a static permittivity of 10.1 to 13.8 by axis.", "Where Hf has a partly filled d or f shell, its levels are less sure, since r²SCAN misplaces such a shell.", "The remaining notes are on the crystal's structure and ground state.", "The gap in r²SCAN is typically 20 to 30% too narrow, by our tests."], "structure": {"cell": {"a": 9.074, "b": 5.53, "c": 14.904}, "sites": [["Ca", "8d", 0.0643, 0.1392, 0.1442], ["Al", "8d", 0.1586, 0.3073, 0.528], ["Hf", "8d", 0.1537, 0.3587, 0.8326], ["O", "4c", 0, 0.4816, 0.25], ["O", "8d", 0.0125, 0.2318, 0.9266], ["O", "8d", 0.1636, 0.3108, 0.4095], ["O", "8d", 0.1645, 0.0309, 0.7724], ["O", "8d", 0.2279, 0.4227, 0.0723]], "relaxed_in": "r²SCAN", "starting_structure": "a guess, made by putting other elements into another crystal's structure, and relaxing or resizing it with learned potentials"}, "values": {"host_band_gap_eV": 6.84, "stable_charges": [2, 1, 0, -1, -2], "transition_levels": [{"charges": "+2/+1", "above_valence_band_eV": 5.33, "below_conduction_band_eV": 1.52}, {"charges": "+1/0", "above_valence_band_eV": 5.57, "below_conduction_band_eV": 1.28}, {"charges": "0/-1", "above_valence_band_eV": 5.68, "below_conduction_band_eV": 1.17}, {"charges": "-1/-2", "above_valence_band_eV": 6.54, "below_conduction_band_eV": 0.31}], "formation_energy_with_fermi_level_at_valence_band_top_eV": {"+2": -7.67, "+1": -2.34, "0": 3.23, "-1": 8.91, "-2": 15.45}, "formation_energy_with_fermi_level_in_mid_gap_eV": -0.82, "growth_for_these_energies": {"favours_the_defect": "most", "chemical_potentials_from_elements_at_0_K_eV": {"Hf": -0.84, "Ca": -1.67}, "in_equilibrium_with": ["solid Al₂O₃ from the Materials Project", "solid HfAl₂ from the Materials Project", "solid HfO₂ from the Materials Project"]}, "opposite_growth": {"chemical_potentials_from_elements_at_0_K_eV": {"Hf": -9.49, "Ca": -5.47}, "in_equilibrium_with": ["O₂ gas at 1000 K and 1 bar", "solid CaHfO₃ from the Materials Project", "solid CaAl₂O₄ from the Materials Project"], "adds_to_formation_energy_eV": 4.85}, "unpaired_electrons": {"+2": 0, "+1": 1, "0": 0, "-1": 1, "-2": 0}, "capture_of_a_carrier": {"charge_before": 1, "captures": "hole", "zero_phonon_line_eV": 5.33, "relaxation_energy_eV": 0.95, "mean_phonon_energy_meV": 70, "huang_rhys_factor": null, "classical_barrier_to_nonradiative_capture_eV": null, "emission_peak_if_radiative_eV": 4.38, "emission_width_at_300_K_eV": 0.65}}, "ground_state": {"method": "r²SCAN", "program": "our DFT code", "energy_above_hull_meV_per_atom": 0, "magnetic_order": "none"}, "notes_on_the_results": {"notes": ["Aligned by the mean electrostatic potential, HSE06's valence-band top lies 0.75 eV below r²SCAN's, and its conduction-band bottom 0.37 eV above r²SCAN's, whose gap is 5.72 eV with the supercell's settings. These values leave out spin–orbit coupling, which hardly changes the ground state's gap. Unless it is said below, a deep level stays put while those edges move, so its depth changes by that edge's shift.", "The formation energies and levels are from single points in our DFT code with r²SCAN, at the same k-point, on the structures that VASP relaxed: the perfect cell's and the defect's at charges of +2, +1, 0, −1 and −2. The elements' energies are our DFT code's too, as the chemical potentials are. The structures, the spins, the orbitals that decide which states count and the relaxation that follows a capture are VASP's. So are r²SCAN's own gap and band edges above, and the energy by which the perfect crystal traps a carrier, which therefore compares only roughly with the energies here.", "At a charge of +2, it has 7 O at 2.06 to 2.29 Å, where Ca had 7 O at 2.32 to 2.60 Å. At a charge of +1, with one unpaired electron and 72% of the atoms' spin on one Hf, it has 7 O at 2.17 to 2.44 Å, where Ca had 7 O at 2.32 to 2.60 Å. At a charge of 0, it has 7 O at 2.03 to 2.35 Å, where Ca had 7 O at 2.32 to 2.60 Å. At a charge of −1, with one unpaired electron and 84% of the atoms' spin on two Hf, it has 5 O at 2.06 to 2.36 Å, where Ca had 7 O at 2.32 to 2.60 Å (of which 2 O are now 2.80 to 3.06 Å away), and lies 0.6 Å off the site. At a charge of −2, it has 5 O at 2.08 to 2.45 Å, where Ca had 7 O at 2.32 to 2.60 Å (of which 2 O are now 2.95 to 3.21 Å away), and lies 0.7 Å off the site.", "At a charge of +1 the defect can capture a hole from the valence-band top, which frees 5.33 eV. The atoms then move, by 1.8 amu^½ Å in mass-weighted distance, and give 0.95 eV to phonons, so the emission peaks at 4.38 eV. Of that relaxation, 0.31 eV is the correction for the cell's size, mostly for the ions' polarisation beyond it. The motion and its forces are only those within the cell. By the forces that set off that motion, the phonons' mean energy is 70 meV. That makes the band 0.61 eV wide at half its height in the cold, and 0.65 eV at 300 K. The classical barrier to capture and the Huang–Rhys factor are too sensitive to the small forces that were left on the initial structure to be given. Any error in HSE06's gap passes into these energies. Stiff modes rule the phonons' mean energy, so a Huang–Rhys factor made from it would be a lower bound. This isn't the light of a transition within Hf's own d or f shells, which wasn't calculated. The hole is taken from its band's edge, though by this method it first traps itself in this crystal, by 0.85 eV, which would lower the zero-phonon line by as much. In our tests in GaN, this method's emission peaks were 0.15 to 0.9 eV too low.", "O₂ is taken as no richer than at 1000 K and 1 bar, and all else is at 0 K. With the Fermi level less than 3.83 eV above the valence-band top its energy is below zero, so it would form until it had pushed the Fermi level back.", "The level (−1/−2) lies inside r²SCAN's own conduction band, and would leave the gap if it moved with that edge to HSE06's. By this method, the last electron at a charge of −2 is bound hardly more deeply, if at all, than one that traps itself in the perfect crystal, which gains 0.68 eV with its self-interaction avoided. So it may belong or pass to the host, and that charge may not be stable. The charge 0 is stable by only 0.06 eV, which is within this method's error, so it may not be stable at all. Each charge's spin was chosen at a k-point that splits degenerate levels, and in PBEsol unless another came close there, so a higher one may be the true one. Only the nearest neighbours are listed, so longer bonds may be left out. HSE06 often makes so wide a gap too narrow, by a few tenths of an eV or, in the widest, by over 2 eV, so levels may lie further from one edge or both than is given, and one just inside the true gap may be missed. The edges' error also passes into the formation energies of charged states, and of those with a shallow or localised carrier."]}, "run_times": {"this_property": ["Our DFT code, HSE06 single point with band energies (60 atoms, 8 k-points, bands at 2 k-points): 2.5 min on 32 vCPUs (AMD EPYC).", "Our DFT code, r²SCAN single point with band energies (60 atoms, 30 k-points, bands at 4 k-points): 24 s on 16 vCPUs (Intel Xeon).", "Our DFT code, r²SCAN DFPT Γ-point phonons, permittivity and Born charges with their ground state (60 atoms, 12 k-points, further k-points of its own for the field's response): 6.5 min on 16 vCPUs (Intel Xeon).", "pydefect, finite-size charge corrections, 20 runs: 2 to 3 s each on 4 vCPUs (Intel Xeon), summing to 51 s.", "Our DFT code, r²SCAN single point, 6 runs (120 atoms, 1 k-point): from 43 s to 3.2 min (spin-polarised, charged cell) on 4 vCPUs (Intel Xeon), summing to 10 min.", "Its runs, timed or not, include those on the perfect crystal, and any on an element, but not those behind its hull of competing phases."]}}